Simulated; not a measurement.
{"material": "amorphous Sb₃₉Ge₅Se₅₆", "nominal_atomic_percent": {"Ge": 5.0, "Sb": 39.0, "Se": 56.0}, "how_its_cells_were_made": "A learned potential (a NEP) cooled 6 melts of about 100 atoms (starting temperature 1200 K) at 0.7 K/ps, under 0.3 GPa, and another, PET-MAD, annealed them. VASP, in r²SCAN+rVV10 without spin, then relaxed each glass's atoms and volume at 0 K. The melts were cooled under a load, which was chosen to bring six trial glasses near their measured densities. So fast a quench leaves more disorder than a real glass has, and the composition may really crystallise or unmix.", "cell": "Number 5 of 5. One cell's values scatter about the glass's.", "atoms_in_the_cell": {"Ge": 5, "Sb": 40, "Se": 57}, "structure": {"method": "A learned potential's quench, last relaxed in r²SCAN+rVV10 by our DFT code.", "cubic_cell_side_angstrom": 14.637, "positions_angstrom": {"Ge": [[2.25, 8.74, 10.78], [13.47, 2.39, 0.79], [1.03, 5.32, 10.21], [11.08, 10.32, 0.24], [12.85, 1.28, 7.57]], "Sb": [[2.48, 11.16, 0.44], [1.87, 0.3, 13.71], [12.2, 7.68, 1.69], [4.82, 6.42, 12.86], [4.85, 11.23, 9.13], [4.16, 2.44, 10.67], [14.53, 10.65, 3.88], [6.7, 2.04, 5.08], [13.24, 4.79, 7.98], [3.63, 0.24, 2.98], [10.9, 4.23, 12.47], [9.33, 0.91, 4.98], [2.46, 12.65, 11.97], [8.25, 12.43, 7.1], [4.08, 3.14, 3.31], [7.3, 9.87, 5.67], [13.91, 10.03, 11.64], [5.86, 10.34, 2.2], [7.16, 3.65, 14.07], [2.4, 8.23, 3.67], [0.47, 1.85, 11.7], [2.95, 5.4, 6.19], [9.38, 1.23, 2.12], [8.05, 5.08, 3.11], [9.59, 0.5, 12.92], [8.78, 5.5, 8.85], [5.61, 13.65, 12.49], [8.33, 8.05, 0.16], [6.76, 7.57, 9.5], [0.57, 14.14, 5.45], [10.34, 3.47, 5.8], [14.27, 5.57, 3.86], [12.53, 12.22, 8.52], [10.8, 8.82, 8.94], [9.03, 13.62, 10.4], [13.09, 13.17, 1.36], [6.91, 1.44, 7.91], [3.7, 9.41, 7.08], [2.66, 3.65, 0.85], [7.86, 13.29, 2.19]], "Se": [[10.25, 8.96, 13.14], [13.01, 1.45, 13.24], [10.99, 11.93, 10.65], [4.53, 12.62, 0.53], [1.39, 4.22, 12.31], [3.98, 1.8, 14.08], [12.32, 0.86, 2.32], [10.24, 6.93, 7.24], [12.93, 2.6, 5.59], [1.06, 8.51, 12.82], [7.04, 2.77, 2.04], [4.32, 9.77, 11.26], [8.35, 9.59, 9.41], [7.25, 7.12, 12.45], [4.65, 2.69, 8.08], [6.03, 13.68, 7.38], [13.42, 9.86, 0.57], [7.03, 10.26, 14.54], [0.82, 6.91, 5.87], [3.09, 14.61, 5.53], [0.96, 6.78, 1.99], [0.7, 9.89, 9.44], [11.34, 10.47, 6.98], [1.05, 3.82, 8.38], [10.73, 12.65, 0.2], [4.91, 10.93, 5.34], [7.34, 12.0, 11.52], [2.92, 6.71, 9.76], [13.07, 4.63, 0.82], [5.7, 4.47, 11.32], [0.34, 0.3, 7.94], [5.96, 14.06, 3.87], [7.37, 4.69, 5.57], [12.58, 7.65, 4.19], [10.15, 6.24, 10.92], [13.53, 6.26, 10.19], [1.91, 3.48, 4.77], [14.46, 12.53, 12.12], [3.73, 8.91, 1.3], [12.08, 2.79, 9.23], [9.09, 2.65, 11.49], [6.26, 0.94, 10.81], [8.71, 11.94, 4.46], [0.94, 1.9, 1.81], [7.33, 0.17, 14.19], [5.71, 7.71, 7.03], [1.6, 12.24, 2.69], [7.04, 8.35, 3.29], [4.21, 6.49, 4.11], [3.06, 13.15, 9.5], [10.53, 4.33, 3.36], [9.51, 4.72, 14.62], [12.45, 12.21, 3.66], [10.16, 9.3, 2.19], [5.43, 5.37, 0.52], [0.62, 11.61, 6.19], [11.24, 14.16, 7.36]]}}, "density": {"method": "The volume that VASP's r²SCAN+rVV10 gave after the learned potential's quench.", "known_error": "It was about 4% under the measured density in 32 chalcogenide glasses and films.", "g_per_cm3": 5.15}, "thermal_conductivity": {"method": "Calculated by the harmonic theory of Allen and Feldman, in r²SCAN+rVV10 without spin, by our plane-wave PAW DFT code. That relaxed the cell's atoms again at its volume, to 0.003 eV/Å, and found its force constants by perturbation theory, at 300 eV and Γ. They were interpolated to 4×4×4 wavevectors, with the long-ranged forces of the Born charges. A mode's diffusivity sums its couplings to the others by the heat flux, and we gave that sum's delta function a Gaussian's standard deviation of 0.32 meV, which is four spacings of the lower half of the modes. The modes have Bose–Einstein statistics, and the structure is frozen at every temperature. Anharmonicity, the long free paths of sound waves, any electrons' heat and a film's interfaces are left out.", "known_error": "It usually reads low, and it failed its check on changes. For about 35 chalcogenide glasses and films at room temperature, it gave a median of about 0.75 of the measured value, and 0.6 to 1.15 for eight in ten. Most bulk selenides read about 0.7, as did Ge₂Sb₂Te₅, the best-measured film, while one laboratory's films and two Te-rich glasses mostly read high. It followed the changes among bulk Ge–Ga–Se glasses, but among like tellurides it did worse than assuming none. Other temperatures are unchecked, and many such glasses soften or crystallise below 600 K.", "cautions": ["Some of these results are doubtful; see the notes after them."], "at_300_k_w_per_m_k": 0.154, "along_x_y_and_z_at_300_k_w_per_m_k": [0.145, 0.165, 0.154], "by_temperature_w_per_m_k": {"100 K": 0.141, "150 K": 0.149, "200 K": 0.152, "250 K": 0.154, "300 K": 0.154, "400 K": 0.155, "500 K": 0.156, "600 K": 0.156}, "notes_on_the_results": {"cautions": ["In this cell, some interpolated modes away from Γ are imaginary, and are left out."]}}, "dielectric_response": {"method": "Perturbation theory in r²SCAN+rVV10 by our DFT code, on one shifted k-point, with the ions' part from the harmonic modes at Γ. One soft mode can dominate that part in a cell.", "known_error": "These weren't checked against measurements, and defect levels in a quenched cell's gap can inflate them. In 99 chalcogenide cells the electronic constant was a median 6% above that of a method in VASP, and the static one 9%. In this cell, the program warned that the k-points may be too few for this response.", "electronic_dielectric_constant": 12.0, "static_dielectric_constant": 29.6, "mean_born_charges_e": {"Ge": 2.71, "Sb": 2.33, "Se": -1.88}}, "notes_on_the_results": {"remarks": ["One melt gave no relaxation. The relaxation stalled."]}, "run_times": ["r²SCAN+rVV10 relaxation, perturbation theory with a field and Allen–Feldman sums in our DFT code (102 atoms): 1,182 s on 16 vCPUs (AMD EPYC)."]}